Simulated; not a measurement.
{"formula": "PaTcIn", "space_group": "C2/m", "property": "orbital make-up of the electronic states", "method": {"name": "r²SCAN, with Löwdin's projections of the states", "program": "our DFT code", "known_error": "In our tests on 61 crystals, our DFT code and VASP agreed within 0.05 eV on a centre and 1 point on a share nine times in ten, but another choice of orbitals often changes a share by 10 to 60% of itself, and typically moves a centre by 0.1 eV, or by 0.3 for an early metal's d and 0.7 for a metal's p."}, "notes": ["Our DFT code projects the states on free atoms' orbitals, made orthogonal by Löwdin's method, and our own script averages over energy, so counts and shares are approximate.", "A shell's centre is the mean energy of the middle 80% of its filled states, over all its element's atoms, and its marks are the means around their 10% and 90% points. Its count includes its share of the bonds, so a formally empty shell has one too.", "Energies are from the Fermi level, and states are counted down to −12 eV, or −17 for Pa 6d, In 5s and In 5p. A shell may have gaps between its marks, so its centre is a mean and needn't be a level. Weight in a distant band can pull a mark far out, and the centre too.", "In reality the 5f states of Pa are much changed by spin–orbit coupling and by correlation, which are left out, so their figures are only a rough guide.", "Densities of states are of both spins, and are converged to about 5%, except beside narrow peaks and in dips. Those at the Fermi level are averaged over about 0.1 eV, so beside a steep edge they take in its tail.", "The rest of the states lies in shells that aren't named, such as most elements' outer s, or in no orbital, as between the atoms. Most metals' empty p shells aren't projected on, so their neighbours' counts and shares take in part of that weight.", "The d shell of Pa is wide enough to take in part of the neighbours' states, so its weight in the filled states and at the Fermi level can be too high.", "These states are calculated without spin–orbit coupling, which would split In 5p.", "The remaining notes are on the crystal's structure and ground state.", "Few compounds of Pa have been made, so a missing competing phase is likelier than usual.", "DFT can miss strong correlation in the 5f bands of protactinium, so the real states at the Fermi level may be quite different."], "values": {"filled_shells": {"Pa 6d": {"electrons_per_atom": 3.0, "centre_eV": -2.64, "lower_mark_eV": -5.3, "upper_mark_eV": -0.8}, "Pa 5f": {"electrons_per_atom": 1.7, "centre_eV": -1.58, "lower_mark_eV": -3.0, "upper_mark_eV": -0.3}, "Tc 4d": {"electrons_per_atom": 6.1, "centre_eV": -2.4, "lower_mark_eV": -3.8, "upper_mark_eV": -0.9}, "In 5s": {"electrons_per_atom": 1.0, "centre_eV": -6.22, "lower_mark_eV": -7.7, "upper_mark_eV": -2.4}, "In 5p": {"electrons_per_atom": 2.0, "centre_eV": -2.65, "lower_mark_eV": -5.5, "upper_mark_eV": -0.6}}, "states_at_the_fermi_level_per_eV_per_atom": 0.57, "mean_states_per_eV_per_atom_in_ranges_from_the_fermi_level": {"−1.5 to 0 eV": 0.83, "−0.3 to 0 eV": 0.55, "0 to 0.3 eV": 0.69, "0 to 1.5 eV": 1.93}, "shares_at_the_fermi_level_percent": {"Pa 5f": 40, "Tc 4d": 21, "Pa 6d": 19, "In 5p": 11, "In 5s": 3, "the rest": 8}, "states_at_the_fermi_level_per_eV_per_atom_of_its_element": {"Pa 6d": 0.32, "Pa 5f": 0.67, "Tc 4d": 0.36, "In 5s": 0.046, "In 5p": 0.18}}, "structure": {"cell": {"a": 11.401, "b": 4.919, "c": 4.897, "beta": 105.19}, "sites": [["Pa", "4i", 0.1341, 0, 0.3231], ["Tc", "4i", 0.1905, 0, 0.8179], ["In", "4i", 0.4236, 0, 0.202]], "relaxed_in": "r²SCAN", "starting_structure": "a calculated one from the Alexandria database"}, "ground_state": {"method": "r²SCAN", "program": "our DFT code", "energy_above_hull_meV_per_atom": 0, "magnetic_order": "none"}, "notes_on_the_results": {"notes": ["Within 1.5 eV of the Fermi level the density of states, per eV and atom and averaged over about 0.1 eV, is highest (4.66) at +1.40 eV. Within 1.5 eV of the Fermi level it is lowest (0.52) at −0.10 eV."]}, "run_times": {"this_property": ["Our DFT code, r²SCAN single point with density of states (6 atoms, 8×8×8 k-mesh, 3,150-point k-mesh for the density of states): 21 s on 16 vCPUs (AMD EPYC)."]}}